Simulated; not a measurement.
{"material": "GaN with In on 16.7% of the cation sites, stress-free", "series": ["GaN with 8 X on cation sites, in a cell of 48 formula units, stress-free: the element X changes", "Wurtzites with 8 In on cation sites, in a cell of 48 formula units, stress-free: the host changes", "GaN with n In on cation sites, in a cell of 48 formula units, stress-free: the number n changes"], "method": "Plane-wave PAW DFT in our DFT code, with static nuclei, in a neutral periodic cell of 48 formula units, Ga40In8N48. Structures were searched with the learned potential PET-MAD, which also proposed the steps, and relaxed on r²SCAN+rVV10's forces at the k-point (¼, ¼, ¼). Values in r²SCAN, PBEsol and LDA are each relaxed again in that functional, on its own lattice, and HSE06's are single points on the r²SCAN+rVV10 structures. Energies, gaps and charges are taken on four k-points that include Γ, after a search for lower electronic states, which also tries spin in the main method, and in the others if the gap is narrow. A gap is between the last filled and the first empty level there, a defect's included. The smooth cutoff is centred at 570 eV, or 510 eV in HSE06. The cell's size and c/a are free, and it keeps its hexagonal or cubic shape. The cations are in one fixed quasi-random arrangement. Coordinations are Hoppe's effective ones, with their weighted bond lengths. The layered structure is the wurtzite's own cell, relaxed with each column's mean buckling held at zero, so it needn't be a minimum. Rock salt and zinc blende have a quasi-random arrangement of their own. Two cells' levels are lined up by the mean electrostatic potential at their N atoms. There is no vibrational, surface or interface energy.", "known_errors": ["The checks against measurements give mean differences, for r²SCAN+rVV10 unless another method is named. Our marks were set beforehand. A value's is in brackets, and changes between compositions or stresses have to be within 50% of their size, with 80% going the right way.", "The lattice constant a, against AlScN and GaScN films: 0.8% off on 13 values (mark 1%); the changes are 31% off; 9 of 9 go the right way. This met our marks.", "The ratio c/a, against AlScN, AlBN, GaScN and ZnMgO films: 0.9% off on 20 values (mark 1.5%); the changes are 33% off; 12 of 12 go the right way. This met our marks.", "The HSE06 gap, against AlScN, AlBN, AlYN and ZnMgO films: 12% off on 13 values (mark 10%); the changes are 39% off; 7 of 8 go the right way. This missed our marks.", "The dopant's share past which rock salt is lower than wurtzite, against where it first appears in films: 33% off on 4 values (mark 25%). This missed our marks. It's 49% against 35 to 40% in AlScN, 37% against 58% in ZnMgO, and 19% against 30% in AlCrN.", "Other dopants weren't checked, nor the effects of vacancies or strain.", "VASP's r²SCAN+rVV10 differs by 1% on 7 energies (of 339 meV per formula unit on average).", "In undoped crystals, on 33 energies (of 350 meV per formula unit on average), the differences from the RPA are 3% for r²SCAN+rVV10, 5% for r²SCAN, 9% for PBEsol, 6% for LDA and 4% for HSE06.", "A doped cell's stress-free phases are searched twice, the second time harder. So a lower form may remain.", "Another quasi-random arrangement of the dopants changed 36 energies between phases by 5% on average, and 27 meV per formula unit at most."], "energy_over_the_wurtzite_phase_meV_per_formula_unit": {"layered hexagonal (held flat)": {"r²SCAN+rVV10": 457.7, "r²SCAN": 462.9, "PBEsol": 439.3, "LDA": 457.4, "HSE06": 461.7, "methods_agree_on_the_sign": "yes"}, "rock salt": {"r²SCAN+rVV10": 821.4, "r²SCAN": 876.7, "PBEsol": 798.8, "LDA": 818.9, "HSE06": 897.5, "methods_agree_on_the_sign": "yes"}, "zinc blende": {"r²SCAN+rVV10": 15.1, "r²SCAN": 15.5, "PBEsol": 12.5, "LDA": 11.6, "HSE06": 20.1, "methods_agree_on_the_sign": "yes"}}, "lowest_of_these": {"r²SCAN+rVV10": "wurtzite", "r²SCAN": "wurtzite", "PBEsol": "wurtzite", "LDA": "wurtzite", "HSE06": "wurtzite"}, "changes": {"from": "GaN, stress-free", "the layered hexagonal (held flat) phase's energy over the wurtzite phase's, in meV per formula unit": {"r²SCAN+rVV10": -32.5, "r²SCAN": -32.5, "PBEsol": -28.8, "LDA": -29.6, "HSE06": -28.0, "methods_agree_on_the_sign": "yes"}, "the rock salt phase's energy over the wurtzite phase's, in meV per formula unit": {"r²SCAN+rVV10": -69.9, "r²SCAN": -70.4, "PBEsol": -61.7, "LDA": -61.7, "HSE06": -57.6, "methods_agree_on_the_sign": "yes"}, "the zinc blende phase's energy over the wurtzite phase's, in meV per formula unit": {"r²SCAN+rVV10": 1.4, "r²SCAN": 1.5, "PBEsol": 0.9, "LDA": 0.8, "HSE06": 1.2, "methods_agree_on_the_sign": "too close to tell"}, "the wurtzite phase's gap, in eV": {"r²SCAN+rVV10": -0.59, "r²SCAN": -0.59, "PBEsol": -0.55, "LDA": -0.59, "HSE06": -0.63, "methods_agree_on_the_sign": "yes"}, "the wurtzite phase's last filled and first empty levels, in eV": {"HSE06": [0.07, -0.57]}}, "phases": {"wurtzite": {"search": "PET-MAD relaxed 51 starts, of which 51 kept this phase, and r²SCAN+rVV10 refined 2.", "r²SCAN+rVV10": {"a_A": 3.236, "c_A": 5.26, "c_over_a": 1.625, "mean_u": 0.3773, "least_and_most_buckling_of_a_column_A": [0.48, 0.71], "volume_per_cation_site_A3": 23.86, "by_element": {"Ga": {"coordination": 4.0, "bond_A": 1.953, "bader_charge_e": 1.66}, "In": {"coordination": 4.0, "bond_A": 2.12, "bader_charge_e": 1.57}, "N": {"coordination": 3.9, "bond_A": 1.97, "bader_charge_e": -1.65}}}, "r²SCAN": {"a_A": 3.244, "c_A": 5.272}, "PBEsol": {"a_A": 3.241, "c_A": 5.271}, "LDA": {"a_A": 3.211, "c_A": 5.225}, "gap_eV": {"r²SCAN+rVV10": 1.78, "r²SCAN": 1.77, "PBEsol": 1.34, "LDA": 1.54, "HSE06": 2.63}}, "layered hexagonal (held flat)": {"r²SCAN+rVV10": {"a_A": 3.368, "c_A": 4.777, "c_over_a": 1.418, "mean_u": 0.5, "least_and_most_buckling_of_a_column_A": [0.0, 0.0], "volume_per_cation_site_A3": 23.46, "by_element": {"Ga": {"coordination": 3.4, "bond_A": 1.941, "bader_charge_e": 1.69}, "In": {"coordination": 4.3, "bond_A": 2.149, "bader_charge_e": 1.65}, "N": {"coordination": 3.4, "bond_A": 1.963, "bader_charge_e": -1.69}}}, "r²SCAN": {"a_A": 3.368, "c_A": 4.828}, "PBEsol": {"a_A": 3.372, "c_A": 4.797}, "LDA": {"a_A": 3.343, "c_A": 4.744}, "gap_eV": {"r²SCAN+rVV10": 1.49, "r²SCAN": 1.47, "PBEsol": 1.04, "LDA": 1.29, "HSE06": 2.29}, "last_filled_and_first_empty_levels'_shifts_from_the_wurtzite_phase_eV": {"HSE06": [0.32, -0.01]}}, "rock salt": {"search": "PET-MAD relaxed 51 starts, of which 51 kept this phase, and r²SCAN+rVV10 refined 4.", "r²SCAN+rVV10": {"a_A": 4.296, "volume_per_cation_site_A3": 19.82, "by_element": {"Ga": {"coordination": 5.8, "bond_A": 2.121, "bader_charge_e": 1.73}, "In": {"coordination": 5.9, "bond_A": 2.234, "bader_charge_e": 1.74}, "N": {"coordination": 5.8, "bond_A": 2.136, "bader_charge_e": -1.74}}}, "r²SCAN": {"a_A": 4.32}, "PBEsol": {"a_A": 4.328}, "LDA": {"a_A": 4.27}, "gap_eV": {"r²SCAN+rVV10": 1.16, "r²SCAN": 1.29, "PBEsol": 0.91, "LDA": 0.62, "HSE06": 1.9}, "last_filled_and_first_empty_levels'_shifts_from_the_wurtzite_phase_eV": {"HSE06": [0.16, -0.57]}}, "zinc blende": {"search": "PET-MAD relaxed 51 starts, of which 51 kept this phase, and r²SCAN+rVV10 refined 2.", "r²SCAN+rVV10": {"a_A": 4.57, "volume_per_cation_site_A3": 23.86, "by_element": {"Ga": {"coordination": 4.0, "bond_A": 1.953, "bader_charge_e": 1.65}, "In": {"coordination": 4.0, "bond_A": 2.122, "bader_charge_e": 1.55}, "N": {"coordination": 3.9, "bond_A": 1.97, "bader_charge_e": -1.63}}}, "r²SCAN": {"a_A": 4.58}, "PBEsol": {"a_A": 4.578}, "LDA": {"a_A": 4.536}, "gap_eV": {"r²SCAN+rVV10": 1.6, "r²SCAN": 1.6, "PBEsol": 1.18, "LDA": 1.38, "HSE06": 2.44}, "last_filled_and_first_empty_levels'_shifts_from_the_wurtzite_phase_eV": {"HSE06": [0.0, -0.19]}}}, "r²SCAN+rVV10_structure_of_the_wurtzite_phase": {"cell_A": [[9.709, 0.0, 0.0], [0.0, 11.211, 0.0], [0.0, 0.0, 10.521]], "fractional_positions": {"Ga": "0.0014 0.0005 0.9994; 0.1647 0.2482 0.9992; 0.9996 0.1636 0.2488; 0.1628 0.4116 0.2472; 0.9962 0.0006 0.4994; 0.1614 0.2499 0.4991; 0.9987 0.1664 0.7493; 0.1609 0.4118 0.7531; 0.0029 0.5016 0.9970; 0.1621 0.7524 0.0009; 0.0018 0.6702 0.2496; 0.1621 0.9204 0.2466; 0.9978 0.5002 0.5037; 0.1587 0.7543 0.5003; 0.9979 0.6670 0.7497; 0.1607 0.9202 0.7532; 0.3302 0.9999 0.0001; 0.4995 0.2498 0.0031; 0.3308 0.1691 0.2465; 0.5019 0.4082 0.2477; 0.5036 0.2469 0.4960; 0.3309 0.1642 0.7522; 0.3302 0.4953 0.0057; 0.4995 0.7509 0.9978; 0.5005 0.9224 0.2509; 0.5060 0.7537 0.5052; 0.5013 0.9197 0.7504; 0.8344 0.2510 0.9961; 0.6687 0.1637 0.2529; 0.6719 0.9990 0.5002; 0.8343 0.2488 0.5033; 0.6687 0.1650 0.7463; 0.8371 0.4174 0.7511; 0.6663 0.5003 0.9978; 0.8389 0.7492 0.9970; 0.8378 0.9179 0.2524; 0.6717 0.4997 0.5053; 0.8357 0.7497 0.5034; 0.6727 0.6704 0.7511; 0.8374 0.9161 0.7469", "In": "0.3314 0.0014 0.4986; 0.5026 0.4100 0.7521; 0.3310 0.6690 0.2469; 0.3314 0.4968 0.4938; 0.3297 0.6709 0.7529; 0.6685 0.0004 0.9992; 0.8369 0.4141 0.2499; 0.6687 0.6702 0.2507", "N": "0.9989 0.0019 0.1858; 0.1627 0.2474 0.1855; 0.9974 0.1651 0.4371; 0.1489 0.4104 0.4318; 0.9989 0.0033 0.6862; 0.1651 0.2473 0.6876; 0.9994 0.1659 0.9360; 0.1653 0.4135 0.9396; 0.0125 0.5084 0.1818; 0.1544 0.7597 0.1841; 0.9983 0.6644 0.4376; 0.1517 0.9142 0.4313; 0.0013 0.5006 0.6905; 0.1510 0.7598 0.6853; 0.0021 0.6653 0.9351; 0.1653 0.9176 0.9395; 0.3316 0.0025 0.1897; 0.5022 0.2430 0.1890; 0.3312 0.1812 0.4315; 0.5166 0.4108 0.4349; 0.3303 0.9981 0.7006; 0.4989 0.2328 0.6808; 0.3330 0.1672 0.9400; 0.4978 0.4162 0.9527; 0.3328 0.4849 0.1925; 0.5008 0.7664 0.1793; 0.3332 0.6825 0.4508; 0.5130 0.9137 0.4359; 0.3199 0.4923 0.6936; 0.5128 0.7569 0.6894; 0.3302 0.6641 0.9572; 0.4878 0.9126 0.9339; 0.6699 0.9994 0.2009; 0.8336 0.2364 0.1817; 0.6706 0.1648 0.4397; 0.8342 0.4152 0.4520; 0.6703 0.9991 0.6893; 0.8338 0.2510 0.6897; 0.6657 0.1796 0.9311; 0.8354 0.4184 0.9393; 0.6559 0.4946 0.1802; 0.8463 0.7574 0.1823; 0.6688 0.6655 0.4524; 0.8347 0.9141 0.4397; 0.6785 0.5062 0.6901; 0.8361 0.7512 0.6888; 0.6681 0.6679 0.9391; 0.8467 0.9110 0.9315"}}, "run_times": ["one phase's search with PET-MAD, and its r²SCAN+rVV10 relaxations in our DFT code, 4 runs (96 atoms): 140 to 179 s each on 4 vCPUs (AMD EPYC).", "one phase's search with PET-MAD, and its r²SCAN+rVV10 relaxations in our DFT code, 2 runs (96 atoms): 222 to 352 s each on 8 vCPUs (AMD EPYC).", "one route's r²SCAN+rVV10 relaxations and elastic bands in our DFT code, with starts and steps from PET-MAD (96 atoms): 1,217 s on 4 vCPUs (AMD EPYC).", "r²SCAN+rVV10 single points in our DFT code, with a search for lower electronic states and Bader charges (96 atoms): 380 s on 8 vCPUs (AMD EPYC).", "the phases, bands and saddle relaxed again in r²SCAN, in our DFT code, with steps from PET-MAD (96 atoms): 870 s on 4 vCPUs (AMD EPYC).", "r²SCAN single points in our DFT code, with a search for lower electronic states (96 atoms): 95 s on 8 vCPUs (AMD EPYC).", "the phases, bands and saddle relaxed again in PBEsol, in our DFT code, with steps from PET-MAD (96 atoms): 545 s on 4 vCPUs (AMD EPYC).", "PBEsol single points in our DFT code, with a search for lower electronic states (96 atoms): 66 s on 8 vCPUs (AMD EPYC).", "the phases, bands and saddle relaxed again in LDA, in our DFT code, with steps from PET-MAD (96 atoms): 438 s on 4 vCPUs (AMD EPYC).", "LDA single points in our DFT code, with a search for lower electronic states (96 atoms): 123 s on 8 vCPUs (AMD EPYC).", "HSE06 single points in our DFT code, with a search for lower electronic states (96 atoms): 62 s on one H200."]}